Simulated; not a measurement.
{"formula": "In(SeO4)F", "space_group": "C2/m", "property": "phonon spectrum", "method": {"name": "harmonic phonons by finite displacements in r²SCAN", "program": "Our DFT code for the forces and phonopy 4.13 for the dynamical matrices, with our own scripts for the force constants, their interpolation and the sums", "known_error": "In our tests of r²SCAN, 11 of 136 crystals with a measured structure had an imaginary mode, and in 7 crystals whose lowest mode was at 20i to 73i cm⁻¹, VASP's lay within 9 cm⁻¹ of it. Those tests had phonopy's usual interpolation, and not this one, which hasn't been tested against measurement. It's least sure for the softest sound waves, which it can make too stiff or too soft, above all in layers, chains or molecules."}, "notes": ["The force constants are from frozen waves at 6 distinct wavevectors, on a superlattice that is at least 10 Å across.", "The LO–TO splitting is from Born charges and ε∞ found by perturbation theory in our DFT code with r²SCAN.", "The optical frequencies at Γ are without the shift of the longitudinal modes.", "The zone's boundary is listed only where a wave doubles the cell.", "A negative frequency is an imaginary one.", "Wavevectors q are in the reciprocal axes of the conventional cell.", "The remaining notes are on the crystal's structure and ground state.", "The gap in r²SCAN is typically 20 to 30% too narrow, by our tests."], "caution": "Some of these results are doubtful; see the notes after them.", "structure": {"cell": {"a": 8.414, "b": 6.833, "c": 8.265, "beta": 117.86}, "sites": [["In", "4i", 0.0435, 0, 0.2182], ["Se", "4i", 0.3393, 0, 0.6801], ["O", "4i", 0.1443, 0, 0.6779], ["O", "4i", 0.2962, 0, 0.463], ["O", "8j", 0.0366, 0.3115, 0.2135], ["F", "4i", 0.169, 0, 0.0505]], "relaxed_in": "r²SCAN", "starting_structure": "a calculated one from the Alexandria database"}, "values": {"has_imaginary_modes": true, "most_imaginary_frequency_cm-1": -88, "most_imaginary_at": "Γ", "highest_frequency_cm-1": 987, "optical_frequencies_at_gamma_cm-1": [-88, -58, 59, 61, 74, 82, 134, 140, 146, 146, 155, 175, 181, 223, 254, 278, 282, 320, 321, 322, 341, 343, 365, 368, 370, 429, 436, 439, 456, 458, 476, 835, 867, 897, 900, 904, 911, 938, 946], "highest_longitudinal_frequency_at_gamma_cm-1": 986, "frequencies_at_zone_boundary_cm-1": {"q = (0, 0, 1/2)": [-76, -69, 29, 30, 41, 57, 73, 91, 93, 100, 133, 136, 145, 151, 179, 212, 239, 241, 276, 282, 320, 325, 336, 338, 339, 369, 370, 371, 432, 439, 444, 469, 474, 491, 834, 884, 894, 903, 911, 914, 937, 969], "q = (1/2, 1/2, 1/2)": [-39, -31, 61, 81, 85, 85, 90, 98, 112, 130, 144, 146, 163, 164, 192, 210, 231, 240, 270, 272, 279, 279, 325, 341, 356, 358, 368, 375, 432, 440, 448, 456, 473, 481, 834, 843, 896, 900, 927, 929, 962, 986], "q = (1/2, 1/2, 0)": [-33, -27, 44, 70, 83, 89, 98, 102, 113, 142, 143, 151, 164, 166, 169, 191, 240, 246, 263, 274, 276, 285, 328, 340, 354, 357, 370, 383, 424, 437, 450, 453, 478, 481, 836, 837, 899, 902, 927, 929, 963, 985], "q = (1, 0, 1/2)": [12, 32, 39, 80, 81, 86, 94, 105, 107, 127, 129, 140, 143, 151, 184, 204, 237, 239, 262, 264, 321, 321, 324, 337, 342, 374, 376, 377, 426, 429, 439, 445, 474, 486, 836, 848, 900, 904, 922, 924, 970, 976], "q = (1, 0, 0)": [46, 48, 52, 75, 85, 87, 91, 93, 119, 123, 135, 140, 146, 151, 162, 184, 232, 256, 267, 268, 319, 324, 327, 336, 338, 375, 376, 378, 416, 435, 439, 458, 469, 483, 834, 852, 896, 908, 921, 924, 961, 984]}, "dispersion_cm-1": {"(ζ, 0, 0)": {"ζ = 0": [-88, -58, 0, 0, 0, 59, 61, 74, 96, 134, 140, 146, 146, 155, 175, 181, 229, 254, 278, 282, 320, 321, 322, 341, 343, 368, 370, 384, 429, 436, 441, 456, 476, 483, 835, 867, 897, 900, 911, 938, 945, 976], "ζ = 1/2*": [-21, 26, 36, 52, 60, 73, 73, 83, 87, 133, 136, 147, 147, 158, 168, 182, 234, 252, 269, 274, 319, 322, 328, 341, 341, 369, 374, 384, 425, 432, 446, 453, 469, 485, 834, 859, 897, 904, 915, 927, 956, 980], "ζ = 1": [46, 48, 52, 75, 85, 87, 91, 93, 119, 123, 135, 140, 146, 151, 162, 184, 232, 256, 267, 268, 319, 324, 327, 336, 338, 375, 376, 378, 416, 435, 439, 458, 469, 483, 834, 852, 896, 908, 921, 924, 961, 984]}, "(0, ζ, 0)": {"ζ = 0": [-88, -57, 0, 0, 0, 59, 61, 74, 82, 134, 140, 146, 155, 162, 175, 206, 223, 254, 278, 285, 321, 322, 340, 343, 365, 368, 370, 370, 429, 436, 439, 456, 458, 476, 835, 867, 897, 904, 911, 938, 946, 984], "ζ = 1/2*": [21, 42, 48, 62, 75, 76, 97, 99, 124, 140, 140, 156, 161, 162, 167, 207, 228, 257, 263, 273, 275, 285, 326, 338, 349, 364, 371, 380, 423, 440, 441, 459, 472, 488, 836, 839, 896, 911, 927, 933, 956, 983], "ζ = 1": [46, 48, 52, 75, 85, 87, 91, 93, 119, 123, 135, 140, 146, 151, 162, 184, 232, 256, 267, 268, 319, 324, 327, 336, 338, 375, 376, 378, 416, 435, 439, 458, 469, 483, 834, 852, 896, 908, 921, 924, 961, 984]}, "(0, 0, ζ)": {"ζ = 0": [-88, -58, 0, 0, 0, 59, 61, 74, 83, 134, 140, 146, 146, 175, 175, 181, 227, 254, 278, 282, 320, 321, 332, 341, 343, 368, 370, 374, 435, 436, 453, 456, 476, 493, 835, 884, 897, 900, 911, 914, 938, 969], "ζ = 1/4*": [-83, -61, 12, 24, 37, 63, 64, 70, 86, 128, 138, 142, 145, 149, 180, 202, 232, 249, 277, 282, 320, 323, 333, 340, 342, 368, 370, 373, 433, 438, 446, 464, 476, 492, 835, 884, 895, 902, 911, 914, 937, 969], "ζ = 1/2": [-76, -69, 29, 30, 41, 57, 73, 91, 93, 100, 133, 136, 145, 151, 179, 212, 239, 241, 276, 282, 320, 325, 336, 338, 339, 369, 370, 371, 432, 439, 444, 469, 474, 491, 834, 884, 894, 903, 911, 914, 937, 969]}}, "density_of_states": {"bin_width_cm-1": 50, "percent_of_modes": [4, 12, 11, 7, 5, 8, 9, 8, 7, 7, 0, 0, 0, 0, 0, 0, 4, 3, 8, 4], "percent_imaginary": 2.5}, "mean_frequency_cm-1": null, "zero_point_energy_meV_per_atom": null, "vibrational_entropy_J_per_K_mol_atoms": null, "isochoric_heat_capacity_J_per_K_mol_atoms": null}, "ground_state": {"method": "r²SCAN", "program": "our DFT code", "energy_above_hull_meV_per_atom": 32, "magnetic_order": "none"}, "notes_on_the_results": {"notes": ["For the interpolation, each force constant, apart from the dipoles' part, which is summed by Ewald's method, is shared among its pair's periodic images, with weights that fall as the seventh power of their distance, and the shares are then adjusted to meet Born and Huang's conditions of rotational invariance and zero stress. That leaves the modes at the superlattice's own wavevectors as they were calculated.", "There are imaginary modes at 4 of the 6 wavevectors that were calculated. The lowest calculated mode is 88i cm⁻¹ at Γ. It has 93% of its kinetic energy on O. O moves furthest. So the crystal would distort at 0 K, unless zero-point motion prevents it. Heat can make such a structure stable, which harmonic phonons can't show.", "The sums over the modes don't count as values, since they need every mode to be real. With every imaginary mode, which is 2.5% of all, taken as a real one of the same size, the sums over the zone give a mean frequency of 368 cm⁻¹, a zero-point energy of 68.5 meV per atom, and at 298 K an entropy of 23.9 and a heat capacity of 18.7 J/(K·mol of atoms). The lowest gap in the spectrum runs from 385 to 417 cm⁻¹.", "The dispersion's lines are in the reciprocal axes of the conventional cell, and run from Γ up to the wave that doubles the primitive cell. A point with * is interpolated, which is least sure for the lowest branches, and can make a real mode imaginary, or an imaginary one real. At ζ = 0 the longitudinal modes have their shift for that direction."]}, "run_times": {"this_property": ["Our DFT code, r²SCAN single point, 27 runs (14 atoms, 96 k-points): 15 to 23 s each on 4 vCPUs (AMD EPYC), summing to 9.2 min.", "Our DFT code, r²SCAN single point, 81 runs (28 atoms, 48 k-points): 8 to 20 s each on 16 vCPUs, summing to 18 min.", "Our DFT code, r²SCAN DFPT permittivity and Born charges with their ground state (14 atoms, 50 k-points, further k-points of its own for the field's response): 11 s on 16 vCPUs (AMD EPYC).", "phonopy, phonon spectrum and thermal properties from given force constants (14 atoms): 8 s on 4 vCPUs (AMD EPYC).", "phonopy, phonon spectrum and thermal properties from given force constants (14 atoms): 50 s on 1 vCPU (Intel Xeon).", "phonopy, phonon density of states from given force constants (14 atoms): 19 s on 1 vCPU (Intel Xeon).", "phonopy, phonon dispersion from given force constants (14 atoms): 1 s on 1 vCPU (Intel Xeon).", "Together these used 5.6 vCPU-hours."]}}